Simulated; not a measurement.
{"material": "amorphous La₄₃Al₂₂Hf₁₈Zr₁₇ oxynitride with 46% N", "family": "amorphous high-κ oxides", "design": {"base": "La", "second": "Zr", "second_percent": 17, "third": "Hf", "third_percent": 18, "fourth": "Al", "fourth_percent": 22, "nitrogen": 46}, "nominal_atomic_percent": {"Al": 9.31, "Hf": 7.62, "La": 18.21, "N": 26.52, "O": 31.14, "Zr": 7.2}, "method": "One cell of this glass, which learned potentials quenched from the melt and DFT then relaxed. One cell's values scatter about the glass's. Springs kept the hot anions from pairing. So fast a quench leaves more disorder than a real glass has, and the composition may really crystallise or unmix. VASP then calculated the cells in r²SCAN+rVV10 at one k-point, without spin. A learned potential proposes how the ions follow a strain or a field, and directions in which it slides are pinned. That can leave one cell's modulus a fifth too high. The moduli are Voigt's averages, an upper bound. Neighbours are counted within 1.32 times the cation's usual distance to its three nearest anions, and their means are over the cations. The mean bond length averages each kind of bond's median. The formation energy is from the elements' crystals and molecules, with no correction. The electrons' responses are plain r²SCAN's. The spectrum is of independent electrons on a finer mesh, with the empty bands raised by HSE06's shift. Tauc's line is fitted where α is 30,000 to 200,000 per cm, and no gap is given where it ends well below the cells' lowest transitions. The index is at 633 nm, from ε∞ in a finite field, with that spectrum's dispersion.", "check_against_measurements": {"summary": "Against measurements on dense films and bulk glasses of oxides and oxynitrides, this method's mean error, and its root-mean-square error in a change, were: density 1% low and 5% (45 cases); Young's modulus 18% low and 21% (29 cases); index 1% high and 3% (34 cases); dielectric constant κ 3% low and 37% (76 cases); Tauc gap 13% low and 23% (31 cases, and 1 with no value). Over amorphous materials of all sorts, they were 1% high and 2% for 50 bond lengths, and 1% high and 13% for 53 coordination numbers. No formation energy or thermal conductivity was compared.", "properties": {"density": {"bar": "met", "least_change_taken_as_resolved": "12%"}, "Young's modulus": {"bar": "missed, with an error in a change of 21% (23% among films), against a bar of 11% and 64% for predicting no change", "least_change_taken_as_resolved": "26%"}, "refractive index": {"bar": "missed, with an error in a change of 4.1% among films, against a bar of 3.5% and 19% for predicting no change", "least_change_taken_as_resolved": "7%"}, "dielectric constant κ": {"bar": "missed, with an error in a change of 37% (45% among films), against a bar of 15% and 90% for predicting no change", "least_change_taken_as_resolved": "57%"}, "Tauc gap": {"bar": "missed, with an error in a change of 23%, against a bar of 9% and 39% for predicting no change", "least_change_taken_as_resolved": "26%"}, "mean bond length": {"bar": "missed, with an error in a change of 2.7% among films, against a bar of 2% and 22% for predicting no change", "least_change_taken_as_resolved": "4%"}, "mean coordination number": {"bar": "missed, with an error in a change of 13% (15% among films), against a bar of 10% and 69% for predicting no change", "least_change_taken_as_resolved": "17%"}}}, "known_limit": "In the comparison with measurements, five of nine films with much La or Zr had a calculated κ of 1.6 to 1.8 times the measured one, though two of LaLuO₃ had a third too little. So a rise in κ that comes from adding either may not be real.", "atoms_in_the_cell": {"Al": 8, "Hf": 8, "La": 18, "N": 26, "O": 30, "Zr": 7}, "density_g_per_cm3": 6.307, "youngs_modulus_gpa": 99.407, "mean_coordination": 5.561, "mean_bond_length_angstrom": 2.281, "formation_energy_ev_per_atom": -2.633, "static_dielectric_constant": 23.401, "refractive_index": 2.337, "tauc_gap_ev": 3.122, "bulk_modulus_gpa": 100.221, "shear_modulus_gpa": 37.24, "electronic_dielectric_constant": 5.125, "hse06_gap_between_levels_at_gamma_ev": 2.945, "failures": [], "structure_from_the_learned_potential": {"cubic_cell_side_angstrom": 11.396, "positions_angstrom": {"Al": [[1.593, 6.165, 3.804], [7.928, 4.766, 3.422], [7.831, 1.122, 6.414], [1.97, 1.501, 5.985], [10.803, 6.078, 10.593], [8.387, 6.805, 8.905], [10.467, 4.842, 2.087], [5.816, 3.36, 1.315]], "Hf": [[4.895, 5.971, 3.362], [1.665, 3.532, 8.772], [9.858, 3.697, 8.721], [11.257, 2.455, 11.386], [4.503, 4.963, 9.565], [5.792, 0.524, 0.787], [3.542, 5.969, 6.395], [0.018, 8.944, 10.221]], "La": [[9.191, 7.252, 4.821], [5.982, 9.266, 10.181], [3.409, 9.175, 2.376], [7.1, 2.306, 9.75], [1.128, 9.44, 5.286], [5.817, 8.827, 6.113], [8.997, 10.887, 11.362], [10.846, 0.549, 8.134], [10.14, 2.933, 5.046], [2.475, 2.901, 3.211], [2.174, 5.525, 0.595], [10.495, 7.905, 1.847], [6.723, 5.235, 6.77], [7.201, 6.241, 0.754], [0.439, 6.306, 7.331], [3.05, 11.272, 8.536], [5.621, 0.8, 4.178], [3.02, 7.82, 9.073]], "N": [[7.314, 11.256, 2.342], [9.272, 3.663, 2.842], [1.46, 1.465, 1.318], [2.602, 5.296, 8.324], [9.622, 2.108, 9.889], [5.998, 1.044, 6.666], [9.932, 10.127, 9.301], [7.993, 1.395, 4.551], [11.238, 6.076, 3.236], [7.868, 7.63, 7.262], [1.569, 9.628, 9.268], [0.722, 7.23, 11.301], [2.724, 2.216, 7.583], [10.179, 7.229, 9.228], [10.789, 8.149, 6.376], [1.272, 11.373, 6.658], [7.154, 2.181, 0.761], [8.947, 10.912, 6.521], [4.255, 0.483, 10.625], [5.478, 7.465, 2.15], [4.478, 2.039, 1.674], [11.382, 4.417, 9.972], [5.134, 6.81, 5.267], [2.987, 5.284, 2.841], [6.241, 4.506, 2.71], [10.09, 1.175, 1.105]], "O": [[8.81, 2.414, 7.213], [10.392, 9.439, 3.685], [10.413, 0.76, 3.7], [8.369, 4.957, 5.155], [6.927, 11.367, 10.43], [8.162, 8.707, 1.085], [4.673, 9.414, 8.317], [0.988, 2.441, 4.861], [2.134, 7.862, 3.713], [8.282, 5.002, 8.761], [2.478, 7.716, 6.812], [0.406, 3.944, 1.327], [5.758, 4.294, 11.138], [7.662, 9.092, 4.395], [4.019, 6.518, 10.762], [9.75, 5.776, 0.635], [5.573, 3.584, 8.388], [5.304, 9.916, 0.987], [1.807, 10.614, 3.223], [3.053, 3.693, 10.474], [5.036, 9.935, 3.931], [7.203, 7.312, 10.096], [4.993, 6.293, 8.053], [1.792, 5.503, 5.452], [11.392, 3.615, 7.384], [4.664, 4.26, 5.815], [8.316, 6.436, 2.85], [1.217, 1.74, 9.967], [11.216, 9.949, 0.692], [3.562, 1.681, 5.046]], "Zr": [[9.413, 9.044, 7.566], [8.974, 10.817, 4.423], [0.265, 0.066, 2.181], [8.532, 1.763, 2.316], [3.051, 1.814, 0.039], [4.579, 2.55, 6.836], [6.733, 9.171, 2.486]]}}, "structure_relaxed_by_dft": {"cubic_cell_side_angstrom": 11.4, "positions_angstrom": {"Al": [[1.602, 6.17, 3.791], [7.945, 4.776, 3.43], [7.813, 1.118, 6.434], [1.967, 1.519, 5.986], [10.808, 6.071, 10.592], [8.399, 6.799, 8.911], [10.477, 4.839, 2.095], [5.821, 3.362, 1.314]], "Hf": [[4.905, 5.959, 3.363], [1.661, 3.534, 8.771], [9.864, 3.699, 8.732], [11.272, 2.449, 11.4], [4.511, 4.962, 9.574], [5.792, 0.522, 0.772], [3.547, 5.958, 6.396], [0.028, 8.945, 10.248]], "La": [[9.194, 7.261, 4.836], [5.999, 9.26, 10.171], [3.407, 9.174, 2.361], [7.113, 2.32, 9.752], [1.137, 9.457, 5.276], [5.807, 8.828, 6.121], [8.983, 10.881, 11.381], [10.866, 0.537, 8.166], [10.117, 2.898, 5.071], [2.425, 2.905, 3.181], [2.172, 5.536, 0.594], [10.493, 7.894, 1.865], [6.735, 5.222, 6.789], [7.206, 6.244, 0.752], [0.432, 6.315, 7.284], [3.053, 11.281, 8.539], [5.59, 0.806, 4.174], [3.049, 7.825, 9.043]], "N": [[7.305, 11.269, 2.347], [9.282, 3.666, 2.853], [1.448, 1.438, 1.302], [2.601, 5.305, 8.309], [9.65, 2.1, 9.891], [5.975, 1.037, 6.683], [9.935, 10.117, 9.324], [8.0, 1.405, 4.58], [11.247, 6.076, 3.237], [7.883, 7.611, 7.253], [1.59, 9.623, 9.31], [0.705, 7.225, 11.326], [2.735, 2.212, 7.586], [10.193, 7.219, 9.224], [10.802, 8.188, 6.38], [1.255, 11.389, 6.661], [7.162, 2.182, 0.755], [8.932, 10.912, 6.535], [4.238, 0.467, 10.632], [5.482, 7.461, 2.16], [4.478, 2.048, 1.657], [11.399, 4.407, 9.984], [5.14, 6.816, 5.261], [2.999, 5.284, 2.841], [6.265, 4.515, 2.699], [10.088, 1.164, 1.113]], "O": [[8.762, 2.43, 7.253], [10.413, 9.485, 3.653], [10.407, 0.781, 3.706], [8.384, 4.969, 5.166], [6.909, 11.385, 10.433], [8.142, 8.711, 1.089], [4.695, 9.427, 8.304], [0.977, 2.459, 4.87], [2.11, 7.866, 3.668], [8.28, 4.993, 8.791], [2.507, 7.732, 6.779], [0.419, 3.933, 1.349], [5.768, 4.299, 11.138], [7.678, 9.102, 4.393], [4.009, 6.528, 10.744], [9.75, 5.753, 0.628], [5.572, 3.582, 8.386], [5.316, 9.912, 0.98], [1.821, 10.634, 3.222], [3.06, 3.704, 10.459], [5.04, 9.948, 3.936], [7.217, 7.319, 10.094], [4.988, 6.286, 8.045], [1.789, 5.524, 5.445], [11.391, 3.56, 7.393], [4.677, 4.262, 5.794], [8.343, 6.439, 2.855], [1.226, 1.744, 9.958], [11.207, 9.942, 0.705], [3.547, 1.696, 5.041]], "Zr": [[9.413, 9.054, 7.579], [8.969, 10.841, 4.43], [0.243, 0.035, 2.197], [8.536, 1.782, 2.312], [3.053, 1.816, 0.043], [4.579, 2.55, 6.831], [6.726, 9.171, 2.499]]}}, "run_times": ["melt and quench on the learned potential PET-MAD-S 1.6 (with VASP's single points, to correct its pressure), 6 runs (97 to 102 atoms): 5,162 to 5,473 s each on 4 vCPUs (AMD EPYC).", "r²SCAN+rVV10 relaxation in VASP, 6 runs (97 to 102 atoms): 451 to 1,592 s each on 16 vCPUs (AMD EPYC, Intel Xeon).", "r²SCAN response to a field in VASP, 4 runs (97 to 102 atoms): 3,948 to 6,723 s each on 16 vCPUs (AMD EPYC).", "r²SCAN+rVV10 force constants in VASP, 4 runs (97 to 102 atoms): 759 to 1,194 s each on 16 vCPUs (AMD EPYC).", "r²SCAN+rVV10 elastic constants in VASP, 6 runs (97 to 102 atoms): 1,117 to 2,439 s each on 16 vCPUs (AMD EPYC, Intel Xeon).", "HSE06 levels in VASP, 4 runs (97 to 102 atoms): 448 to 521 s each on 16 vCPUs (AMD EPYC).", "r²SCAN optical spectrum in VASP, 4 runs (97 to 102 atoms): 1,169 to 1,611 s each on 16 vCPUs (AMD EPYC)."]}